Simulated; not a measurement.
{"formula": "LiGaTe2", "space_group": "I-42d", "property": "Raman spectrum", "method": {"name": "harmonic modes at Γ, from force constants by displacements in r²SCAN+rVV10, and Born charges and Raman tensors by perturbation theory in r²SCAN, with Placzek's formula for a powder's areas at 532 nm and 300 K, off resonance", "program": "The DFT code, with our own scripts for the modes, their symmetries and their areas", "known_error": "In our tests on 40 insulators, half of 110 measured Raman lines were met within 1.4%, and nine in ten within 7%; the line of largest area was the one that is measured strongest in 8 of 10 crystals (whose spectra we took from memory), and no efficiency was set against a measured one."}, "notes": ["Strongest means of largest area. Widths aren't calculated, and a narrow line may stand taller.", "Only a few kinds of bond are examined in naming a mode's motion, so it may also stretch others.", "Stability away from Γ wasn't calculated.", "The values leave out spin–orbit coupling.", "The remaining notes are on the crystal's structure and ground state.", "The gap in r²SCAN+rVV10 is typically 20 to 30% too narrow, by our tests.", "With spin–orbit coupling a gap in r²SCAN+rVV10 is usually too narrow, so it needn't be nearer the real one than the gap without."], "caution": "Some of these results are doubtful; see the notes after them.", "structure": {"cell": {"a": 6.335, "c": 11.754}, "sites": [["Li", "4a", 0, 0, 0], ["Ga", "4b", 0, 0, 0.5], ["Te", "8d", 0.2654, 0.25, 0.125]], "relaxed_in": "r²SCAN+rVV10", "starting_structure": "a calculated one from the Materials Project"}, "values": {"lines_allowed_by_symmetry": 13, "strongest_line_cm-1": 120, "strongest_line_percent_of_area": 48, "strongest_line_efficiency_1e-9_per_cm_per_sr": 2200, "total_efficiency_1e-9_per_cm_per_sr": 4700, "lines": [{"frequency_cm-1": 49, "symmetry": "E", "area_percent_of_strongest": null, "kinetic_energy_and_motion": "Te 88%"}, {"frequency_cm-1": 76, "symmetry": "B2", "area_percent_of_strongest": 24, "kinetic_energy_and_motion": "Te 74%, Ga 22%"}, {"frequency_cm-1": 77, "symmetry": "E", "area_percent_of_strongest": 47, "kinetic_energy_and_motion": "Te 68%, Ga 31%"}, {"frequency_cm-1": 87, "symmetry": "B1", "area_percent_of_strongest": 8, "kinetic_energy_and_motion": "Te 73%, Ga 22%"}, {"frequency_cm-1": 120, "symmetry": "A1", "area_percent_of_strongest": 100, "kinetic_energy_and_motion": "Te 100%"}, {"frequency_cm-1": 194, "symmetry": "B2", "area_percent_of_strongest": 5, "kinetic_energy_and_motion": "Ga 57%, Te 43%; stretches Ga–Te"}, {"frequency_cm-1": 200, "symmetry": "E", "area_percent_of_strongest": 5, "kinetic_energy_and_motion": "Ga 62%, Te 38%; stretches Ga–Te"}, {"frequency_cm-1": 202, "symmetry": "B1", "area_percent_of_strongest": 2, "kinetic_energy_and_motion": "Ga 75%, Te 24%; stretches Ga–Te"}, {"frequency_cm-1": 210, "symmetry": "E", "area_percent_of_strongest": 1, "kinetic_energy_and_motion": "Ga 78%, Te 22%; stretches Ga–Te"}, {"frequency_cm-1": 308, "symmetry": "B2", "area_percent_of_strongest": 5, "kinetic_energy_and_motion": "Li 94%; stretches Li–Te"}, {"frequency_cm-1": 321, "symmetry": "E", "area_percent_of_strongest": "<1", "kinetic_energy_and_motion": "Li 97%; stretches Li–Te"}, {"frequency_cm-1": 323, "symmetry": "B1", "area_percent_of_strongest": "<1", "kinetic_energy_and_motion": "Li 95%; stretches Li–Te"}, {"frequency_cm-1": 324, "symmetry": "E", "area_percent_of_strongest": 9, "kinetic_energy_and_motion": "Li 96%; stretches Li–Te"}], "optical_modes_by_where_symmetry_allows_them": {"Raman": "A1 + 3B1", "Raman and infrared": "3B2 + 6E", "neither Raman nor infrared": "2A2"}, "mean_electronic_permittivity": 6.66}, "ground_state": {"method": "r²SCAN+rVV10", "program": "dft", "energy_above_hull_meV_per_atom": 0, "magnetic_order": "none"}, "notes_on_the_results": {"notes": ["Its lines under 50 cm⁻¹ aren't counted among the strongest, in the shares or in the efficiencies. They lie close to the laser's own line, and their areas go nearly as the inverse square of an unsure frequency. As calculated, and in percent of the strongest line above 50 cm⁻¹, the area is 40 at 49 cm⁻¹.", "In the vibration at 120 cm⁻¹, with the largest move of an atom taken as 0.1 Å, the first-order changes of length include +0.06 Å for Ga–Te (2.62 Å long) and −0.06 Å for Li–Te (2.74 Å long).", "With a least direct gap of only 2.23 eV in r²SCAN+rVV10, the Raman strengths are rough, and in our test a gap of 1.2 eV gave ZnO the wrong strongest line. They grow fast as a gap narrows, so any error in the gap shows in them, and a laser of 2.33 eV that is near the real gap, or above it, gives other strengths, by resonance.", "Polar modes are given at their transverse frequencies, with only the Raman area that is scattered within about 15 cm⁻¹ of those. Their longitudinal and oblique waves scatter at other frequencies, up to 345 cm⁻¹, and are left out of the lines, the total and the shares."]}, "run_times": {"this_property": ["r²SCAN+rVV10 finite-difference Γ-point phonons with their ground state (8 atoms, 75 k-points): 34 s on 16 vCPUs (AMD EPYC).", "r²SCAN DFPT permittivity and Born charges with their ground state (8 atoms, 75 k-points, further k-points of its own for the field's response): 29 s on 4 vCPUs (Intel Xeon 6975P-C).", "r²SCAN DFPT Raman tensors and χ⁽²⁾ with their ground state (8 atoms, 4×4×4 k-mesh, 6×6×6 k-mesh for the density and further k-points of its own for the field's response): 53 s on 16 vCPUs (AMD EPYC).", "Together these used 25 vCPU-minutes."]}}